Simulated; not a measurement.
{"formula": "TlH2PO3", "space_group": "Pna2_1", "property": "piezoelectric response", "method": {"name": "r²SCAN, from the Berry phases and stresses of strained cells, the Born charges and the vibrations at Γ, at 0 K", "program": "dft", "known_error": "In our tests of r²SCAN on three crystals like wurtzite, d₃₃ was 2 to 20% from the measured one, and a soft crystal's coefficients, or those whose electrons' and atoms' parts largely cancel, can be much further off."}, "notes": ["The H nuclei's zero-point motion is left out, and can change the response greatly where a hydrogen bond is short or a group of atoms turns easily.", "The coefficients are the independent ones of one domain, in Voigt's notation, with x along a and y in the plane of a and b. e is for a held strain, and d for a free crystal. Both change sign in the inverted crystal.", "The values leave out spin–orbit coupling.", "The remaining notes are on the crystal's structure and ground state.", "The gap in r²SCAN is typically 20 to 30% too narrow, by our tests.", "With spin–orbit coupling a gap in r²SCAN is usually too narrow, so it needn't be nearer the real one than the gap without."], "values": {"largest_longitudinal_e_C_per_m2": 0.01, "largest_longitudinal_d_pC_per_N": 5.6, "largest_shear_d_pC_per_N": 10.9, "size_of_hydrostatic_d_pC_per_N": 4.9, "largest_longitudinal_g_mV_m_per_N": 85.5, "largest_thickness_coupling_k2_percent": 0.0, "largest_shear_thickness_coupling_k2_percent": 1.7, "largest_clamped_film_e31f_C_per_m2": 0.18, "largest_harvesting_figure_GPa": 0.5, "e_C_per_m2": {"e15": -0.04, "e24": -0.1, "e31": 0.06, "e32": 0.18, "e33": 0.01}, "d_pC_per_N": {"d15": -4.7, "d24": -10.3, "d31": 1.3, "d32": 9.2, "d33": -5.6}, "elastic_constants_GPa": {"C11": 25.4, "C12": 7.8, "C13": 8.9, "C22": 23.9, "C23": 9.1, "C33": 16.0, "C44": 9.6, "C55": 8.9, "C66": 7.4}}, "structure": {"cell": {"a": 6.655, "b": 6.842, "c": 8.879}, "sites": [["Tl", "4a", 0.0079, 0.0556, 0], ["H", "4a", 0.0543, 0.3917, 0.3688], ["H", "4a", 0.2186, 0.6969, 0.2185], ["P", "4a", 0.0333, 0.5091, 0.747], ["O", "4a", 0.1334, 0.6535, 0.6438], ["O", "4a", 0.1491, 0.5885, 0.1606], ["O", "4a", 0.1671, 0.3507, 0.8133]], "relaxed_in": "r²SCAN", "starting_structure": "a calculated one from the Materials Cloud three-dimensional crystals database, as copied in the data set Massive Atomic Diversity"}, "ground_state": {"method": "r²SCAN", "program": "dft", "energy_above_hull_meV_per_atom": 9, "magnetic_order": "none"}, "notes_on_the_results": {"notes": ["The longitudinal e is largest in size along (x, y, z) = (0.85, 0.00, 0.53), at −0.01 C/m². Of that, −0.02 comes from the electrons with the atoms held, and +0.01 from the atoms' shifts.", "A plate's most nearly longitudinal thickness vibration has a coupling k² of under 0.1%, however the plate is cut. A shear thickness vibration's k² is up to 1.7%, with the normal along (x, y, z) = (0.00, 0.96, 0.26). Its motion is along (x, y, z) = (0.00, −0.31, 0.95), with an e of 0.09 C/m² in size and a stiffness at zero field of 8.5 GPa. The static permittivity along that normal is 6.6.", "In a film that its substrate holds in the plane, the transverse coefficient e₃₁,f, which is the charge on its faces for a stretch in the plane, is up to 0.18 C/m² in size, with the film's normal along (x, y, z) = (0.00, 0.29, 0.96). With that normal, e₃₁,f is +0.18 C/m² for a stretch along (x, y, z) = (0.00, 0.96, −0.29), against +0.06 for one across that. Of the +0.18, −0.06 comes from the electrons with the atoms held, and +0.24 from the atoms' shifts, to which the vibration at 85 cm⁻¹ (52% O, 32% P and 14% Tl, by kinetic energy) gives +0.13. The harvesting figure e₃₁,f²/ε is up to 0.50 GPa, with the normal along (x, y, z) = (0.00, 0.30, 0.95), where the film's relative permittivity is 7.2.", "In size, the largest longitudinal d is 5.6 pC/N, along c. The largest voltage coefficient g of a plate with electrodes on its faces, which is d over the free crystal's permittivity, both along its normal, is 85.5 mV m/N, along c. The largest shear coefficient of any cut is 10.9 pC/N in size, with the field along (x, y, z) = (0.00, 0.84, 0.54), and the shear in a plane that contains the field. The hydrostatic coefficient, which is the polarisation that an equal pressure on all sides gives, is 4.9 pC/N in size. For a field along the polar axis, in whichever sense gives the larger result, the least of the three principal strain coefficients is −5.6 pC/N."]}, "run_times": {"this_property": ["r²SCAN DFPT Γ-point phonons, permittivity and Born charges with their ground state (28 atoms, 24 k-points, further k-points of its own for the field's response): 64 s on 16 vCPUs (AMD EPYC).", "r²SCAN single point with Berry-phase polarisation (28 atoms, 48 k-points): 24 s on 4 vCPUs (AMD EPYC).", "r²SCAN single point with Berry-phase polarisation, 6 runs (28 atoms, 48 k-points): 9 to 12 s each on 16 vCPUs (AMD EPYC), summing to 66 s.", "Together these used 36 vCPU-minutes."]}}